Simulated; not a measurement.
{"material": "amorphous Si₃₁As₂₄Se₄₅", "nominal_atomic_percent": {"As": 24.0, "Se": 45.0, "Si": 31.0}, "how_its_cells_were_made": "A learned potential (a NEP) cooled 6 melts of about 100 atoms (starting temperature 1200 K) at 0.7 K/ps, under 0.3 GPa, and another, PET-MAD, annealed them. VASP, in r²SCAN+rVV10 without spin, then relaxed each glass's atoms and volume at 0 K. The melts were cooled under a load, which was chosen to bring six trial glasses near their measured densities. So fast a quench leaves more disorder than a real glass has, and the composition may really crystallise or unmix.", "cell": "Number 5 of 6. One cell's values scatter about the glass's.", "atoms_in_the_cell": {"As": 24, "Se": 45, "Si": 31}, "structure": {"method": "A learned potential's quench, last relaxed in r²SCAN+rVV10 by our DFT code.", "cubic_cell_side_angstrom": 14.452, "positions_angstrom": {"As": [[11.54, 5.94, 2.55], [0.18, 7.1, 7.08], [2.59, 3.89, 13.26], [5.77, 4.13, 11.51], [2.69, 14.3, 12.81], [7.03, 2.14, 12.31], [10.19, 3.94, 13.99], [12.77, 12.4, 5.18], [10.61, 4.1, 11.58], [13.36, 0.86, 2.42], [10.9, 14.07, 5.48], [6.5, 5.29, 13.63], [2.55, 2.3, 9.89], [13.71, 12.06, 8.57], [13.84, 3.92, 0.86], [3.03, 12.74, 9.84], [8.79, 7.5, 12.68], [14.43, 13.5, 6.7], [12.58, 8.13, 2.1], [7.32, 2.08, 1.62], [2.8, 11.91, 12.16], [4.0, 2.39, 11.94], [9.03, 5.9, 10.85], [1.15, 0.27, 0.24]], "Se": [[5.81, 8.6, 1.91], [5.61, 2.11, 5.3], [2.62, 10.46, 0.71], [5.05, 5.3, 1.08], [5.36, 9.5, 11.4], [7.91, 9.66, 5.05], [3.02, 6.53, 9.17], [2.36, 10.04, 7.36], [12.41, 9.16, 13.11], [4.96, 11.54, 3.58], [2.71, 4.16, 6.14], [9.37, 11.13, 12.65], [13.04, 2.5, 5.73], [0.93, 9.4, 10.47], [0.03, 3.95, 8.75], [2.63, 3.18, 2.65], [1.99, 6.83, 1.31], [5.95, 11.23, 7.89], [7.23, 8.06, 8.59], [1.73, 12.81, 3.7], [8.63, 1.53, 9.13], [6.57, 13.09, 11.24], [12.26, 0.92, 9.21], [11.13, 5.98, 4.89], [13.74, 2.08, 12.2], [0.22, 5.63, 4.06], [5.17, 1.47, 0.64], [1.11, 9.26, 4.06], [11.88, 0.19, 0.64], [11.09, 5.74, 7.96], [9.26, 3.01, 6.4], [10.16, 0.46, 12.11], [13.02, 6.74, 10.66], [10.35, 2.82, 2.91], [13.72, 11.55, 1.54], [7.54, 5.15, 4.24], [13.15, 12.85, 12.06], [6.11, 4.54, 7.8], [4.15, 1.28, 8.42], [5.97, 11.9, 0.05], [9.34, 6.77, 1.87], [9.71, 12.41, 9.11], [10.6, 9.23, 9.73], [4.81, 8.25, 5.62], [13.77, 5.6, 13.55]], "Si": [[8.23, 11.57, 10.72], [1.4, 11.18, 9.09], [9.62, 4.28, 4.57], [13.93, 13.12, 3.21], [6.48, 9.28, 6.81], [1.18, 4.84, 2.13], [9.05, 2.35, 11.26], [0.34, 7.52, 2.75], [11.76, 1.44, 4.11], [1.26, 10.92, 2.51], [12.31, 7.21, 14.35], [12.6, 0.54, 6.85], [13.93, 13.82, 10.14], [3.93, 3.36, 0.76], [6.78, 10.04, 9.67], [4.77, 10.62, 1.51], [10.12, 6.31, 14.23], [5.89, 9.47, 4.01], [7.82, 3.34, 14.21], [7.12, 3.69, 5.94], [5.18, 11.6, 12.36], [13.56, 0.17, 13.49], [1.62, 5.33, 7.78], [10.39, 9.17, 12.02], [10.88, 6.96, 9.87], [4.52, 3.07, 7.06], [1.69, 0.14, 10.64], [10.09, 0.03, 9.91], [13.28, 5.88, 8.59], [1.59, 8.26, 8.6], [0.79, 2.54, 13.92]]}}, "density": {"method": "The volume that VASP's r²SCAN+rVV10 gave after the learned potential's quench.", "known_error": "It was about 4% under the measured density in 32 chalcogenide glasses and films.", "g_per_cm3": 3.42}, "thermal_conductivity": {"method": "Calculated by the harmonic theory of Allen and Feldman, in r²SCAN+rVV10 without spin, by our plane-wave PAW DFT code. That relaxed the cell's atoms again at its volume, to 0.003 eV/Å, and found its force constants by perturbation theory, at 300 eV and Γ. They were interpolated to 4×4×4 wavevectors. The long-ranged forces of the Born charges are left out in this cell, where the filled and empty levels at that k-point, which may be a defect's, lie within 0.5 eV, and the levels there are smeared by 0.05 eV. A mode's diffusivity sums its couplings to the others by the heat flux, and we gave that sum's delta function a Gaussian's standard deviation of 0.54 meV, which is four spacings of the lower half of the modes. The modes have Bose–Einstein statistics, and the structure is frozen at every temperature. Anharmonicity, the long free paths of sound waves, any electrons' heat and a film's interfaces are left out.", "known_error": "It usually reads low, and it failed its check on changes. For about 35 chalcogenide glasses and films at room temperature, it gave a median of about 0.75 of the measured value, and 0.6 to 1.15 for eight in ten. Most bulk selenides read about 0.7, as did Ge₂Sb₂Te₅, the best-measured film, while one laboratory's films and two Te-rich glasses mostly read high. It followed the changes among bulk Ge–Ga–Se glasses, but among like tellurides it did worse than assuming none. Other temperatures are unchecked, and many such glasses soften or crystallise below 600 K.", "at_300_k_w_per_m_k": 0.179, "along_x_y_and_z_at_300_k_w_per_m_k": [0.184, 0.138, 0.216], "by_temperature_w_per_m_k": {"100 K": 0.149, "150 K": 0.163, "200 K": 0.171, "250 K": 0.176, "300 K": 0.179, "400 K": 0.183, "500 K": 0.185, "600 K": 0.186}}, "run_times": ["r²SCAN+rVV10 relaxation, perturbation theory and Allen–Feldman sums in our DFT code (100 atoms): 836 s on 16 vCPUs (AMD EPYC)."]}